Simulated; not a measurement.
{"formula": "CaZnAs", "space_group": "C2/m", "property": "relaxed structure and formation energy", "method": {"name": "r²SCAN", "program": "dft", "known_error": "On compounds other than oxides and halides in our tests, it missed measured formation enthalpies by 0.06 eV per atom and volumes by 1.6% on average. Its competing phases and elements may have used one too. Put on one zero, their energies agreed within 0.13 meV per atom in nine of ten, but about one magnetic run in fifty ended in another state."}, "notes": ["A learned potential took the relaxation's first steps, and DFT finished it. No distortion of lower symmetry was looked for, except any that an order of spins or orbitals brings, so the crystal may be unstable against one.", "The hull is built from a list of measured and predicted phases of these elements, in the same method. Most of those were relaxed by a learned potential and then loosely by DFT, which in a few left the potential's cell as it was.", "The formation energy is relative to fcc Ca, hcp Zn and black As (not its usual form).", "Our list of phases has no other structure of this formula, so none was compared."], "caution": "Some of these results are doubtful; see the notes after them.", "structure": {"cell": {"a": 10.035, "b": 4.213, "c": 6.537, "beta": 100.32}, "sites": [["Ca", "4i", 0.1211, 0, 0.2845], ["Zn", "4i", 0.3887, 0, 0.0662], ["As", "4i", 0.1743, 0, 0.7484]], "relaxed_in": "r²SCAN", "before_relaxation": {"source": "a calculated one from the Open Quantum Materials Database", "space_group": "C2/m", "cell": {"a": 10.085, "b": 4.245, "c": 6.582, "beta": 100.33}, "sites": [["Ca", "4i", 0.1209, 0, 0.2836], ["Zn", "4i", 0.3883, 0, 0.0668], ["As", "4i", 0.1742, 0, 0.7457]]}}, "values": {"formation_energy_eV_per_atom": -0.9, "energy_above_hull_meV_per_atom": 80, "cohesive_energy_eV_per_atom": 3.04, "band_gap_eV": 0.63, "gap_is_direct": false, "least_direct_gap_eV": 1.05, "density_g_per_cm3": 4.41, "volume_Å3_per_atom": 22.66, "magnetic_order": "none", "dimensions_of_bonding": 3, "is_polar": false, "nearest_neighbours_Å": {"Zn–Zn": 2.54, "Zn–As": 2.57, "Ca–As": 2.93}, "neighbours": {"Ca": "4 As (1 at 2.93 and 3 at 2.98 Å) and 5 Zn (2 at 3.10, 1 at 3.26 and 2 at 3.27 Å) [1 more As at 3.64 Å]", "Zn": "1 Zn at 2.54 Å, 3 As (2 at 2.57 and 1 at 2.71 Å) and 5 Ca (2 at 3.10, 1 at 3.26 and 2 at 3.27 Å)", "As": "3 Zn (2 at 2.57 and 1 at 2.71 Å) and 4 Ca (1 at 2.93 and 3 at 2.98 Å)"}, "lowest_mixture_of_other_formulas": [{"formula": "Ca2ZnAs2", "space_group": "Cmc2_1", "share_of_atoms": 0.773, "formation_energy_eV_per_atom": -1.163, "structure_is_by_analogy": true}, {"formula": "Ca4Zn51", "space_group": "R-3", "share_of_atoms": 0.167, "formation_energy_eV_per_atom": -0.196, "structure_is_from": "the Materials Project"}, {"formula": "CaZn2As2", "space_group": "P-3m1", "share_of_atoms": 0.061, "formation_energy_eV_per_atom": -0.806, "structure_is_from": "the Materials Project"}], "energy_above_that_mixture_meV_per_atom": 80}, "notes_on_the_results": {"notes": ["With a gap as narrow as this crystal's, r²SCAN can put the wrong valley lowest, as it does in Ge.", "Through its 4 As, Ca shares edges with 3 Ca and 1 Zn, and corners with 6 Ca (Ca–As–Ca 90 to 134°) and 10 Zn. Through its 3 As, Zn shares edges with 1 Ca and 2 Zn, and corners with 10 Ca and 2 Zn (Zn–As–Zn 110°).", "No moments survive from a start with parallel spins.", "The band gap is indirect, from the zone-boundary point k = (1, 0, 0) to the zone-boundary point k = (0, 0, 0.5). The least direct gap lies at the zone-boundary point k = (1, 0, 0). Here k is in the reciprocal axes of the conventional cell.", "At its size, the gap in r²SCAN is typically 20 to 40% too narrow, by our tests, and can be under half the real one."]}, "run_times": {"relaxation_and_ground_state": ["The learned potential PET-MAD, first guess at the structure, which DFT may not use (6 atoms): 10 s on 4 vCPUs (AMD EPYC).", "r²SCAN single point, 2 runs (6 atoms): 9 s (72 k-points, spin-polarised) and 15 s (288 k-points) on 4 vCPUs (AMD EPYC).", "r²SCAN relaxation (6 atoms, 162 k-points, 5 steps): 15 s on 4 vCPUs (AMD EPYC).", "r²SCAN single point with band energies (6 atoms, 192 k-points, bands at 239 k-points): 12 s on 16 vCPUs (AMD EPYC).", "r²SCAN single point with band energies, 3 runs (6 atoms, 192 k-points): from 9 s to 11 s (both of those: bands at 10 k-points) on 4 vCPUs (AMD EPYC), summing to 31 s.", "Together these used 8.5 vCPU-minutes."]}}